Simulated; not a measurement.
{"material": "amorphous SiO₂/largely crystalline HfO₂ with an oxide layer of 50% Ga and 50% Sn, at 3.6×10¹⁴ cations/cm²", "family": "thinner and thicker dipole layers between amorphous silica and largely crystalline hafnia", "design": {"dopant": "Sn", "codopant": "Ga", "share": 50, "cations": 4}, "added_cations_1e14_per_cm2": {"Ga": 1.81, "Sn": 1.81}, "method": "Learned potentials made this structure. NEP89 quenched the two films, and PET-MAD relaxed them, and then, with every mass set to 25 u, melted the middle of the stack at 5000 K, held it at 3200 K for 4.5 ps, cooled it to 1400 K in 9 ps and then to 100 K, and relaxed it. r²SCAN at 500 eV (PAW, Γ point, dipole correction) then relaxed it for up to 12 steps, towards 0.12 eV/Å. Atoms tagged 0 stayed where the potentials put them, and those tagged 2 moved as one body. The undoped stacks' and crystalline oxides' values were calculated beforehand in the DFT code, with the same PAW files. A threshold shift is the vacuum step of a blank, which is the same stack with a layer of HfO₂, less this stack's. The blank's layer has as many cations as this one. What HSE06 adds to the blank is taken from a blank with eight. No cell was tested for whether bonds still join the silica to the hafnia.", "check_against_measurements": "At this dose the method failed its check. With La, Al and Y, mean shifts from the blank were 0.165 V off, where predicting no shift gives 0.166, though the three came out in the measured order. From the stack with no layer, which wasn't the check's zero, they were 0.05 V off. The measured values were interpolated or scaled from other doses, and the other elements and quantities are unchecked at this one. No measured shift was compared for Ga. No measured shift was compared for Sn.", "limits": "There is no silicon channel, gate metal or fixed charge, and the layer was put at the interface by hand. The potentials have no explicit long-range electrostatics. PET-MAD's energies favour large dipoles more than r²SCAN's do, so it probably exaggerates differences between layers. The slab's free faces can set its gap. The melt's height is fixed by an assumed volume for each oxide, which the added thickness mostly repeats.", "note": "This is one small glass. Its step scatters from glass to glass by 0.6 to 1.2 V, depending on the layer, so only the mean of many is a prediction. A state's shares are as the DFT code divides it among the atoms, and another division would give other shares.", "zero_of_the_shifts": "The blank only adds HfO₂ to HfO₂, which should shift nothing, yet its vacuum step lies 0.21 ± 0.05 V from that of the stack with no layer, for an unknown cause. So the zero of these shifts is unsure by about that much, and those from the blank were mostly more negative than the measured ones.", "threshold_shift_of_all_cells_V": {"mean": 0.028, "standard_error": 0.079, "cells": 119, "mean_from_the_stack_with_no_layer": 0.277}, "r2SCAN": {"vacuum_step_hafnia_less_silica_eV": -1.809, "slab_gap_eV": 3.303, "highest_filled_state_shares": {"Si": 0.0, "O": 0.95, "Hf": 0.05, "Ga": 0.0, "Sn": 0.0}, "lowest_empty_state_shares": {"Si": 0.03, "O": 0.57, "Hf": 0.09, "Ga": 0.02, "Sn": 0.29}, "threshold_shift_V": 0.066, "largest_force_left_eV_per_angstrom": 0.106, "dopants": {"Ga": {"effective_coordination_number": 4.1, "oxygen_bond_angstrom": 1.869, "share_of_its_oxygens_on_Si": 0.22, "share_of_its_oxygens_on_Hf": 0.89}, "Sn": {"effective_coordination_number": 4.63, "oxygen_bond_angstrom": 2.014, "share_of_its_oxygens_on_Si": 0.44, "share_of_its_oxygens_on_Hf": 0.56}}, "Si_O_Si_bridges": 41, "oxygens_on_one_Si": 14, "O_O_bonds": 0}, "structure_from_the_learned_potentials": {"cell_angstrom": [10.5, 10.5, 28.0], "elements": "Si O O O O O O Si O Si O O Si O Si Si O O O O O O O Si O Si Si Si O Si O O Si O Si O O O Si Si O O O O O O Si Si O O O O O O Si Si O O O O O Si Si O O O O Si O Si O Si O Hf Hf O Hf Hf Hf O O Hf Hf O O Hf Hf O Hf O O O O O O O Hf O Hf Hf O O O Hf O O O O O O Hf O O Hf O O O Hf O O O Hf O O O Hf O Hf O O O O O O O Hf Hf O Hf Hf O O O O O Ga O O Ga O O Sn O Sn O", "tags": "00010101010100010110011010101001110000010110100111100011001011001011111012222121222122121121212221111221221122111111122222211221112121211221211111111111111", "positions_angstrom": [[4.192, 7.309, 6.342], [10.113, 2.678, 7.019], [5.676, 0.878, 5.22], [8.476, 3.698, 11.891], [7.445, 2.252, 6.726], [4.009, 8.21, 12.436], [2.158, 2.069, 6.497], [5.403, 8.641, 11.786], [2.629, 6.923, 6.115], [1.521, 4.442, 16.018], [1.363, 6.406, 8.443], [1.63, 6.468, 11.252], [7.486, 5.762, 8.677], [6.693, 7.176, 8.564], [5.198, 10.013, 6.04], [8.757, 0.255, 9.814], [8.448, 8.192, 6.476], [7.694, 5.416, 10.218], [9.911, 8.865, 12.374], [10.499, 6.681, 6.075], [5.989, 3.708, 5.353], [4.064, 3.344, 9.728], [10.488, 7.914, 9.979], [3.377, 1.341, 7.293], [1.803, 9.384, 11.463], [1.363, 6.176, 6.815], [2.602, 8.91, 12.781], [5.959, 2.256, 6.103], [5.646, 10.169, 12.277], [1.162, 3.162, 7.179], [6.44, 9.789, 7.061], [9.345, 6.156, 12.315], [0.712, 6.447, 9.916], [10.287, 10.492, 10.258], [8.837, 1.728, 7.323], [5.156, 6.067, 5.983], [8.263, 9.516, 8.879], [6.666, 4.734, 7.723], [5.213, 7.354, 9.181], [2.188, 3.322, 12.294], [4.788, 8.552, 5.436], [6.891, 1.861, 12.957], [4.795, 5.94, 10.027], [4.737, 2.256, 7.203], [7.928, 0.254, 11.206], [1.644, 3.34, 8.734], [6.424, 5.077, 6.129], [7.085, 0.33, 12.579], [5.789, 10.32, 16.967], [1.798, 7.797, 13.653], [0.816, 4.129, 12.475], [8.926, 6.031, 7.993], [8.643, 1.626, 8.931], [3.774, 10.405, 6.709], [7.016, 3.458, 12.603], [8.981, 5.036, 11.136], [4.245, 7.67, 7.94], [7.83, 5.786, 5.628], [5.211, 8.601, 10.185], [1.404, 4.589, 6.492], [5.876, 3.959, 11.567], [0.26, 9.14, 11.014], [8.938, 6.659, 6.483], [8.978, 0.225, 6.711], [3.369, 4.43, 11.941], [2.813, 1.052, 8.79], [10.229, 5.137, 10.116], [2.678, 2.47, 9.622], [2.095, 2.232, 11.087], [4.543, 4.488, 10.799], [6.645, 7.677, 12.198], [8.029, 9.513, 7.269], [6.741, 5.006, 16.583], [9.529, 1.555, 22.353], [4.281, 9.389, 21.252], [0.782, 7.95, 22.776], [6.03, 1.554, 22.353], [0.883, 6.022, 13.052], [9.529, 6.805, 22.352], [4.5, 9.657, 19.085], [2.531, 8.272, 20.959], [7.779, 9.392, 21.255], [2.53, 6.802, 22.349], [3.776, 1.5, 18.542], [0.777, 5.509, 22.718], [0.78, 4.138, 21.25], [9.703, 4.703, 18.377], [7.775, 5.511, 22.725], [2.511, 10.272, 18.526], [0.743, 6.508, 18.703], [7.781, 2.704, 22.779], [6.817, 8.127, 16.388], [6.03, 3.024, 20.964], [8.898, 6.581, 17.605], [7.781, 7.953, 22.779], [4.279, 7.95, 22.778], [7.778, 4.141, 21.253], [2.52, 2.432, 13.579], [10.36, 8.02, 17.706], [5.815, 0.888, 18.674], [7.69, 0.199, 18.962], [2.53, 3.022, 20.958], [4.278, 2.701, 22.777], [4.884, 8.365, 17.322], [7.775, 0.262, 22.728], [9.518, 0.302, 20.768], [7.769, 1.467, 15.776], [6.042, 2.786, 17.801], [0.782, 2.7, 22.777], [2.526, 0.298, 20.767], [3.079, 1.363, 15.069], [7.786, 4.508, 19.19], [4.941, 6.554, 18.235], [2.453, 2.971, 18.331], [9.303, 9.846, 17.072], [2.555, 4.962, 17.212], [0.833, 8.026, 16.11], [0.78, 9.388, 21.251], [9.529, 8.276, 20.964], [6.025, 0.301, 20.767], [0.777, 0.259, 22.72], [4.28, 4.139, 21.25], [2.527, 5.547, 20.766], [9.297, 2.661, 18.148], [6.913, 4.091, 14.072], [6.03, 6.802, 22.352], [6.024, 5.55, 20.766], [5.971, 4.774, 18.48], [0.609, 9.46, 19.068], [2.067, 2.832, 16.233], [4.28, 0.259, 22.723], [8.788, 7.068, 14.774], [6.031, 8.275, 20.964], [2.586, 10.382, 16.509], [9.518, 5.551, 20.767], [6.537, 2.96, 15.725], [9.608, 0.835, 18.603], [9.53, 3.026, 20.964], [2.53, 1.552, 22.35], [2.73, 6.249, 18.738], [4.28, 5.508, 22.722], [1.77, 5.21, 14.664], [1.184, 1.383, 18.534], [0.95, 4.026, 19.205], [4.85, 2.081, 15.268], [2.349, 8.686, 15.414], [2.837, 8.137, 18.104], [4.016, 8.046, 15.665], [7.737, 6.52, 16.154], [2.759, 10.064, 13.95], [0.008, 4.549, 16.539], [7.586, 10.015, 16.011], [7.719, 9.863, 13.828], [8.371, 7.89, 13.079], [4.046, 4.244, 19.155]]}, "structure_after_r2SCAN": {"cell_angstrom": [10.5, 10.5, 28.0], "elements": "Si O O O O O O Si O Si O O Si O Si Si O O O O O O O Si O Si Si Si O Si O O Si O Si O O O Si Si O O O O O O Si Si O O O O O O Si Si O O O O O Si Si O O O O Si O Si O Si O Hf Hf O Hf Hf Hf O O Hf Hf O O Hf Hf O Hf O O O O O O O Hf O Hf Hf O O O Hf O O O O O O Hf O O Hf O O O Hf O O O Hf O O O Hf O Hf O O O O O O O Hf Hf O Hf Hf O O O O O Ga O O Ga O O Sn O Sn O", "tags": "00010101010100010110011010101001110000010110100111100011001011001011111012222121222122121121212221111221221122111111122222211221112121211221211111111111111", "positions_angstrom": [[4.192, 7.309, 6.342], [10.113, 2.678, 7.019], [5.676, 0.878, 5.22], [8.483, 3.795, 11.924], [7.445, 2.252, 6.726], [4.003, 8.361, 12.491], [2.158, 2.069, 6.497], [5.385, 8.735, 11.784], [2.629, 6.923, 6.115], [1.524, 4.684, 16.036], [1.363, 6.406, 8.443], [1.656, 6.574, 11.25], [7.486, 5.762, 8.677], [6.693, 7.176, 8.564], [5.198, 10.013, 6.04], [8.767, 0.262, 9.802], [8.448, 8.192, 6.476], [7.7, 5.466, 10.228], [9.932, 8.939, 12.354], [10.499, 6.681, 6.075], [5.989, 3.708, 5.353], [4.06, 3.33, 9.742], [10.53, 7.992, 9.963], [3.377, 1.341, 7.293], [1.817, 9.501, 11.48], [1.363, 6.176, 6.815], [2.598, 9.068, 12.823], [5.959, 2.256, 6.103], [5.65, 10.28, 12.209], [1.162, 3.162, 7.179], [6.44, 9.789, 7.061], [9.331, 6.273, 12.321], [0.73, 6.516, 9.916], [10.309, 10.547, 10.221], [8.837, 1.728, 7.323], [5.156, 6.067, 5.983], [8.263, 9.516, 8.879], [6.666, 4.734, 7.723], [5.213, 7.354, 9.181], [2.143, 3.431, 12.269], [4.788, 8.552, 5.436], [6.895, 1.955, 12.91], [4.785, 5.945, 9.998], [4.737, 2.256, 7.203], [7.958, 0.272, 11.202], [1.644, 3.34, 8.734], [6.424, 5.077, 6.129], [7.086, 0.428, 12.544], [5.814, 10.589, 17.005], [1.782, 7.962, 13.694], [0.798, 4.277, 12.478], [8.926, 6.031, 7.993], [8.643, 1.626, 8.931], [3.774, 10.405, 6.709], [7.009, 3.55, 12.594], [8.986, 5.127, 11.16], [4.245, 7.67, 7.94], [7.83, 5.786, 5.628], [5.189, 8.602, 10.189], [1.404, 4.589, 6.492], [5.864, 4.017, 11.557], [0.294, 9.218, 11.0], [8.938, 6.659, 6.483], [8.978, 0.225, 6.711], [3.344, 4.499, 11.9], [2.813, 1.052, 8.79], [10.24, 5.226, 10.15], [2.667, 2.47, 9.631], [2.047, 2.302, 11.096], [4.531, 4.509, 10.777], [6.626, 7.784, 12.23], [8.029, 9.513, 7.269], [6.733, 5.258, 16.59], [9.511, 1.948, 22.39], [4.263, 9.781, 21.289], [0.764, 8.342, 22.813], [6.012, 1.946, 22.39], [0.88, 6.179, 13.036], [9.511, 7.197, 22.389], [4.494, 9.984, 19.116], [2.513, 8.665, 20.996], [7.761, 9.784, 21.292], [2.512, 7.194, 22.386], [3.768, 1.813, 18.57], [0.759, 5.902, 22.755], [0.762, 4.531, 21.287], [9.687, 4.989, 18.383], [7.757, 5.904, 22.762], [2.492, 10.583, 18.556], [0.741, 6.82, 18.712], [7.763, 3.096, 22.816], [6.802, 8.391, 16.392], [6.012, 3.417, 21.001], [8.886, 6.864, 17.618], [7.763, 8.345, 22.816], [4.261, 8.342, 22.815], [7.76, 4.534, 21.29], [2.46, 2.591, 13.59], [10.332, 8.319, 17.744], [5.81, 1.177, 18.695], [7.682, 0.426, 19.053], [2.512, 3.414, 20.995], [4.26, 3.093, 22.814], [4.87, 8.657, 17.36], [7.757, 0.655, 22.765], [9.5, 0.695, 20.805], [7.729, 1.705, 15.748], [6.031, 3.064, 17.834], [0.764, 3.093, 22.814], [2.508, 0.69, 20.804], [3.049, 1.598, 15.102], [7.768, 4.85, 19.22], [4.946, 6.844, 18.236], [2.432, 3.273, 18.38], [9.255, 10.131, 17.087], [2.538, 5.251, 17.219], [0.803, 8.33, 16.153], [0.762, 9.781, 21.288], [9.511, 8.669, 21.001], [6.007, 0.694, 20.804], [0.759, 0.652, 22.757], [4.262, 4.532, 21.288], [2.509, 5.94, 20.803], [9.255, 2.947, 18.183], [6.882, 4.219, 14.047], [6.012, 7.194, 22.389], [6.006, 5.943, 20.803], [5.96, 5.061, 18.487], [0.583, 9.788, 19.088], [2.07, 3.087, 16.274], [4.262, 0.651, 22.76], [8.765, 7.24, 14.771], [6.013, 8.667, 21.001], [2.561, 10.654, 16.552], [9.5, 5.944, 20.804], [6.505, 3.206, 15.745], [9.581, 1.12, 18.621], [9.512, 3.418, 21.001], [2.512, 1.945, 22.387], [2.718, 6.545, 18.749], [4.262, 5.9, 22.759], [1.778, 5.391, 14.654], [1.158, 1.697, 18.569], [0.935, 4.365, 19.238], [4.822, 2.312, 15.3], [2.33, 8.93, 15.441], [2.84, 8.446, 18.15], [4.009, 8.338, 15.704], [7.719, 6.784, 16.176], [2.733, 10.257, 13.971], [0.009, 4.803, 16.562], [7.568, 10.262, 15.984], [7.708, 10.003, 13.824], [8.368, 8.019, 13.061], [4.022, 4.581, 19.185]]}, "run_times": ["melt and quench of 2 cells with the learned potential PET-MAD, 64 runs (155 atoms): 1,915 to 4,981 s each on 4 vCPUs (AMD EPYC, Intel Xeon).", "r²SCAN relaxation, 128 runs (155 atoms): 108 to 999 s each on 16 vCPUs (AMD EPYC, Intel Xeon).", "HSE06 single point, 4 runs (155 atoms): 549 to 798 s each on 16 vCPUs (AMD EPYC, Intel Xeon)."]}